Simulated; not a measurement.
{"formula": "MgHfZr2N4", "space_group": "P2/m", "property": "optical response and colour of a metal", "method": {"name": "r²SCAN", "program": "dft", "known_error": "In our tests on 21 metals, its reflectance near 633 nm missed the measured one by 4 percentage points in the median, but by 19 to 28 in copper, TiN and AuAl₂, and in an earlier test by 38 in VN."}, "notes": ["The spectrum is that of independent particles, without local fields or spin–orbit coupling. The free electrons' damping isn't calculated, but taken as 0.1 eV. The transitions between bands are smeared by 0.1 eV, and their lifetimes, which would smooth peaks and dips, are left out.", "A reflectance is a flat surface's at normal incidence, and the colour is that of its mirror reflection in daylight. They and ε are means over polarisations. The film is free-standing and has that mean ε, and the sunlight is AM1.5G. The sphere is far smaller than the wavelength, and a value for a range is a mean over photon energy. The dip is the lowest clear local minimum from 390 to 750 nm, and its place is only rough.", "The lowest plasmon is taken as the first energy at which ε₁ rises through zero with an ε₂ under 2, or under 5 if that zero is sharp. The strongest peak of energy loss can lie far higher."], "values": {"unscreened_plasma_energy_of_free_electrons_eV": 5.78, "least_unscreened_plasma_energy_over_polarisations_eV": 5.18, "polarisation_of_plasmon_and_onset": "in the direction in which the crystal conducts best", "lowest_plasmon_eV": 2.43, "interband_onset_eV": null, "width_of_clear_window_above_plasmon_eV": 0.58, "reflectance_percent": {"450 nm": 7, "550 nm": 48, "633 nm": 63, "650 nm": 64}, "permittivity_at_633_nm": {"ε1": -3.9, "ε2": 4.4}, "dip_in_reflectance": {"wavelength_nm": 460, "reflectance_percent": 6}, "interband_ε2": {"0.5 eV": 6.7, "0.75 eV": 5.4, "1 eV": 2.5, "1.25 eV": 2.3, "1.5 eV": 2.5, "2 eV": 3.6, "3 eV": 1.4, "5 eV": 3.3}, "plasmonic_quality_−ε1/ε2_at_633_nm": 0.9, "colour_CIELAB": {"L*": 73, "a*": 6, "b*": 64, "C*": 64}, "sunlight_absorbed_by_an_opaque_piece_percent": 39, "daylight_through_a_10_nm_film_percent": 75, "width_of_hyperbolic_range_eV": 0.0, "absorption_of_a_small_sphere_in_water_um2_per_um3": {"400 to 700 nm": 34, "700 to 1350 nm": 10}, "mean_interband_ε2_from_800_to_2500_nm": 3.5}, "structure": {"cell": {"a": 5.523, "b": 3.203, "c": 5.549, "beta": 109.34}, "sites": [["Mg", "1a", 0, 0, 0], ["Hf", "1e", 0.5, 0.5, 0], ["Zr", "1f", 0, 0.5, 0.5], ["Zr", "1g", 0.5, 0, 0.5], ["N", "2m", 0.2531, 0, 0.7579], ["N", "2n", 0.2535, 0.5, 0.2489]], "relaxed_in": "r²SCAN", "starting_structure": "a calculated one from the Alexandria database"}, "ground_state": {"method": "r²SCAN", "program": "dft", "energy_above_hull_meV_per_atom": 35, "magnetic_order": "none"}, "notes_on_the_results": {"notes": ["The free electrons' plasma energy is 5.78 eV (6.2 along b, 5.9 at 7° from a and 5.2 nearly perpendicular to the ab plane). The plasmon is given for light polarised in the direction in which the crystal conducts best. With the transitions between bands, the lowest plasmon lies at 2.43 eV, where that polarisation's ε₁ rises through zero and ε₂, with the free electrons' part, is 0.86.", "Up to 8 eV, the mean ε₂ of the transitions between bands has local peaks of 5.0 at 1.8 eV and 5.7 at 3.8 eV. For light polarised in the direction in which the crystal conducts best, the ε₂ of the transitions between bands is already over 1 at 0.3 eV, the lowest energy that is looked at, so no onset is given. But it falls under 1 higher up. Counting only energies below 5 eV, it stays there longest from 2.11 eV, and that stretch ends at 3.01 eV. It stays under 1 from the plasmon up to 3.01 eV, which is a clear window of 0.58 eV.", "At 633 nm, by axis, ε is −4.9 + 3.0i perpendicular to the bc plane, −4.4 + 1.8i along b and −2.4 + 8.2i along c. Depending on the polarisation, the reflectance runs from 46 to 74%, a contrast of 28 points.", "Between 0.5 and 5 eV, a small sphere of it in water absorbs with its most prominent peak at 2.08 eV, where its cross-section for each volume is 89 μm² per μm³ and ε is −3.1 + 1.5i for the polarisation that absorbs most. The sphere's plasmon needs ε₁ near −3.5 and a small ε₂.", "From 1.53 eV to 1.79 eV, ε₁ is negative for one polarisation and positive for another, and that is the widest of several such stretches. But to count as hyperbolic it has to be larger in size than ε₂ in both, and no such range is 0.05 eV wide. Within that stretch it comes nearest at 1.64 eV, where ε is −8.2 + 1.8i along b and 3.2 + 6.7i along c."]}, "run_times": {"this_property": ["r²SCAN single point with independent-particle optics (8 atoms, 672 k-points, 336-point k-mesh for the optics, 87 bands, k·p interpolation between the k-points): 78 s on 4 vCPUs (AMD EPYC)."]}}